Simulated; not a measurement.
{"formula": "BaZnPF", "space_group": "P4/nmm", "property": "point defect", "of": {"defect": "P vacancy"}, "method": {"name": "r²SCAN supercell at one k-point, searched from several starting structures in PBEsol, corrected for its size, and set against HSE06's band edges", "program": "VASP 6.6.1, with our DFT code for the band edges and the permittivity, and pydefect 0.10.1 for the correction", "known_error": "Seven anion vacancies' levels were 0.6 eV from measured ones on average; formation energies were 0.5 eV off for Schottky and Frenkel pairs, nearly all in halides, and a like calculation of neutral oxygen vacancies was 0.8 eV off."}, "notes": ["Charges from +3 to +1 were calculated, in a supercell of 64 atoms whose images lie 11.7 Å apart. There, at one mean-value k-point, away from Γ, VASP relaxed seven defect structures with PBEsol, and then, with r²SCAN, the best at each charge that the defect held. A relaxation stops, often at its first step in the second functional, once it is predicted to gain under 4 meV more in the first or 8 meV in the second, and that gain is counted. One that runs out of steps may have up to 50 meV left. The size correction (after Kumagai and Oba) uses a static permittivity of 12.8 to 17.4 by axis.", "F₂ is taken as no richer than at 1000 K and 1 bar, and all else is at 0 K."], "caution": "Some of these results are doubtful; see the notes after them.", "structure": {"origin_choice": 2, "cell": {"a": 4.141, "c": 9.497}, "sites": [["Ba", "2c", 0.25, 0.25, 0.3312], ["Zn", "2a", 0.75, 0.25, 0], ["P", "2c", 0.25, 0.25, 0.8531], ["F", "2b", 0.75, 0.25, 0.5]], "relaxed_in": "r²SCAN", "starting_structure": "a measured one from the Crystallography Open Database"}, "values": {"host_band_gap_eV": 1.23, "stable_charges": [1, 0], "further_charges_may_be_stable": true, "transition_levels": [{"charges": "+1/0", "above_valence_band_eV": 1.21, "below_conduction_band_eV": 0.01, "kind": "shallow donor"}], "formation_energy_with_fermi_level_at_valence_band_top_eV": {"+3": 0.55, "+2": 0.3, "+1": 0.13, "0": 1.34}, "formation_energy_with_fermi_level_in_mid_gap_eV": 0.74, "growth_for_these_energies": {"favours_the_defect": "most", "chemical_potentials_from_elements_at_0_K_eV": {"P": -1.37}, "in_equilibrium_with": ["solid BaF₂ from the Materials Project", "solid BaZn₁₃ from the Materials Project", "solid Ba₂ZnP₂ (structure by analogy)"]}, "opposite_growth": {"chemical_potentials_from_elements_at_0_K_eV": {"P": -0.2}, "in_equilibrium_with": ["solid BaF₂ from the Materials Project", "solid BaP₃ from the Materials Project", "solid ZnP₂ from the Materials Project"], "adds_to_formation_energy_eV": 1.17}}, "ground_state": {"method": "r²SCAN", "program": "our DFT code", "energy_above_hull_meV_per_atom": 0, "magnetic_order": "none"}, "notes_on_the_results": {"notes": ["Aligned by the mean electrostatic potential, HSE06's valence-band top lies 0.29 eV below r²SCAN's, and its conduction-band bottom 0.20 eV above r²SCAN's, whose gap is 0.74 eV with the supercell's settings. Unless it is said below, a deep level stays put while those edges move, so its depth changes by that edge's shift.", "The level (+1/0) is shallow: no supercell had that charge, and a hydrogen-like model with a calculated band mass of 0.26 free-electron masses binds it by roughly 0.014 eV.", "At a charge of +1, its 4 nearest Zn (at first 2.50 Å away) move about 0.05 Å inwards.", "No run was made at a charge of 0, so a deeper state there isn't ruled out. No run was made at a negative charge, since the search stops where PBEsol shows no level of the defect's own for more electrons, so such a state isn't ruled out.", "At a charge of +3 and +2, where it isn't stable, the last carriers may be the band's own, which only so small a cell holds near the defect.", "The remaining notes are on the crystal's structure and ground state.", "At its size, the gap in r²SCAN is typically 20 to 40% too narrow, by our tests, and can be under half the real one."]}, "run_times": {"this_property": ["Our DFT code, r²SCAN single point (8 atoms, 64 k-points): 8 s on 4 vCPUs (AMD EPYC).", "Our DFT code, HSE06 single point (8 atoms, 147 k-points): 25 s on 16 vCPUs (Intel Xeon).", "Our DFT code, r²SCAN single point with band energies (8 atoms, 147 k-points, bands at 4 k-points): 6 s on 4 vCPUs (Intel Xeon).", "Our DFT code, r²SCAN DFPT Γ-point phonons, permittivity and Born charges with their ground state (8 atoms, 256 k-points, further k-points of its own for the field's response): 48 s on 16 vCPUs (AMD EPYC).", "pydefect, finite-size charge corrections, 10 runs: 2 to 4 s each on 4 vCPUs, summing to 24 s.", "Its runs, timed or not, include those on the perfect crystal, and any on an element, but not those behind its hull of competing phases."]}}